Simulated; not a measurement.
{"formula": "SrGa2Si2O8", "space_group": "P2_1/c", "property": "point defect", "of": {"defect": "Al on Si's site", "site": ["Si", "4e", 0.0595, 0.0817, 0.7435]}, "method": {"name": "r²SCAN supercell at one k-point, searched from several starting structures in PBEsol, relaxed in VASP, given its energies by single points in our DFT code, corrected for its size, and set against HSE06's band edges", "program": "VASP 6.6.1 for the supercells' structures, with our DFT code for their energies, our DFT code for the band edges and the permittivity, and pydefect 0.10.1 for the correction", "known_error": "Twenty-four acceptors' levels were 0.26 eV from measured ones on average, and mostly too deep, and localised holes were up to 0.8 eV too deep; formation energies were 0.5 eV off for Schottky and Frenkel pairs, nearly all in halides, and a like calculation of neutral oxygen vacancies was 0.8 eV off. All those tests but the oxygen vacancies' had VASP's energies for the supercells, and not our DFT code's. The cells weren't relaxed again in our DFT code, which would usually change the energies only slightly. A capture's relaxation and emission peak are more sensitive to that."}, "notes": ["Charges from +1 to −1 were calculated, in a supercell of 104 atoms whose images lie 12.2 Å apart. There, at one mean-value k-point, away from Γ, VASP relaxed eleven defect structures with PBEsol, and then, with r²SCAN, the best at each charge that the defect held. A relaxation stops, often at its first step in the second functional, once it is predicted to gain under 4 meV more in the first or 8 meV in the second, and that gain is counted. One that runs out of steps may have up to 50 meV left. The size correction (after Kumagai and Oba) uses a static permittivity of 6.5 to 7.1 by axis. Of two sites it is on the one that is lowest at a charge of −1, by 0.08 eV in PBEsol. Its other charges were started only there, and on another site its levels may differ.", "The remaining notes are on the crystal's structure and ground state.", "The gap in r²SCAN is typically 20 to 30% too narrow, by our tests."], "caution": "Some of these results are doubtful; see the notes after them.", "structure": {"cell": {"a": 8.406, "b": 9.512, "c": 9.01, "beta": 90.72}, "sites": [["Sr", "4e", 0.2484, 0.0865, 0.1113], ["Ga", "4e", 0.0731, 0.6902, 0.0534], ["Ga", "4e", 0.4305, 0.0747, 0.7282], ["Si", "4e", 0.0595, 0.0817, 0.7435], ["Si", "4e", 0.4463, 0.7008, 0.062], ["O", "4e", 0.0115, 0.0689, 0.3098], ["O", "4e", 0.0593, 0.6285, 0.6232], ["O", "4e", 0.0635, 0.1932, 0.6074], ["O", "4e", 0.2365, 0.0741, 0.8197], ["O", "4e", 0.2747, 0.6441, 0.0067], ["O", "4e", 0.4261, 0.1965, 0.5727], ["O", "4e", 0.4382, 0.6363, 0.6193], ["O", "4e", 0.4842, 0.0985, 0.3058]], "relaxed_in": "r²SCAN", "starting_structure": "a calculated one from the Materials Project"}, "values": {"host_band_gap_eV": 5.97, "stable_charges": [0, -1], "further_charges_may_be_stable": true, "transition_levels": [{"charges": "0/-1", "above_valence_band_eV": 2.09, "below_conduction_band_eV": 3.87, "kind": "hole localised at the defect"}], "formation_energy_with_fermi_level_at_valence_band_top_eV": {"0": 1.91, "-1": 4.0}, "formation_energy_with_fermi_level_in_mid_gap_eV": 1.02, "growth_for_these_energies": {"favours_the_defect": "most", "chemical_potentials_from_elements_at_0_K_eV": {"Al": -6.7, "Si": -7.14}, "in_equilibrium_with": ["O₂ gas at 1000 K and 1 bar", "solid Ga₂O₃ from the Materials Project", "solid SrGa₃Al₉O₁₉ (structure by analogy)", "solid Sr₂Ga₂SiO₇ (structure by analogy)"]}, "unpaired_electrons": {"0": 1, "-1": 0}, "capture_of_a_carrier": {"charge_before": 0, "captures": "electron", "zero_phonon_line_eV": 3.87, "relaxation_energy_eV": 1.35, "mean_phonon_energy_meV": 62, "huang_rhys_factor": 21.7, "classical_barrier_to_nonradiative_capture_eV": 1.17, "emission_peak_if_radiative_eV": 2.52, "emission_width_at_300_K_eV": 0.75}}, "ground_state": {"method": "r²SCAN", "program": "our DFT code", "energy_above_hull_meV_per_atom": 0, "magnetic_order": "none"}, "notes_on_the_results": {"notes": ["Aligned by the mean electrostatic potential, HSE06's valence-band top lies 0.85 eV below r²SCAN's, and its conduction-band bottom 0.36 eV above r²SCAN's, whose gap is 4.76 eV with the supercell's settings. Unless it is said below, a deep level stays put while those edges move, so its depth changes by that edge's shift.", "The formation energies and levels are from single points in our DFT code with r²SCAN, at the same k-point, on the structures that VASP relaxed: the perfect cell's and the defect's at charges of +1, 0 and −1, and also as the trapped hole distorts it. The elements' energies are our DFT code's too, as the chemical potentials are. The structures, the spins, the orbitals that decide which states count and the relaxation that follows a capture are VASP's. So are r²SCAN's own gap and band edges above, and the energy by which the perfect crystal traps a carrier, which therefore compares only roughly with the energies here.", "At the level (0/−1) the hole is localised on a single O (one with 1 Al, 1 Ga and 1 Sr neighbours). Its energy is taken from the orbital that it empties, in the distorted cell with that orbital filled, since r²SCAN would spread it out, and moves with the valence-band top from r²SCAN to HSE06. It isn't known whether the defect can turn positive, since no starting structure put a second hole into the first one's distortion.", "At a charge of −1, it has 4 O at 1.74 Å, where Si had 4 O at 1.63 Å. At a charge of 0 the defect has the localised hole. 81% of its orbital is on one O, with 7% on another O nearby. The first O's bond to Al, of 1.73 Å, lengthens by 0.09 Å, its bond to Ga, of 1.80 Å, lengthens by 0.11 Å, and its bond to Sr, of 2.56 Å, lengthens by 0.31 Å.", "At a charge of 0 the defect can capture an electron from the conduction-band bottom, which frees 3.87 eV. The atoms then move, by 3.6 amu^½ Å in mass-weighted distance, and give 1.35 eV to phonons, so the emission peaks at 2.52 eV. Of that relaxation, 0.38 eV is the correction for the cell's size, mostly for the ions' polarisation beyond it. The motion and its forces are only those within the cell. By the forces that set off that motion, the phonons' mean energy is 62 meV, and so the Huang–Rhys factor is 22. That makes the band 0.68 eV wide at half its height in the cold, and 0.75 eV at 300 K. The two states' parabolas cross 1.2 eV up, which is the classical barrier to capture without light. Any error in HSE06's gap passes into these energies. Stiff modes rule the phonons' mean energy, so the Huang–Rhys factor is a lower bound. In our tests in GaN, this method's emission peaks were 0.15 to 0.9 eV too low.", "By this method a hole also traps itself in the perfect crystal, by 0.92 eV, so no more than the rest of its depth binds it to the defect.", "With the Fermi level at the valence-band top, the formation energy is 3.03 eV at a charge of +1. By these runs that charge is never stable, and in a larger cell the defect may not keep it.", "O₂ is taken as no richer than at 1000 K and 1 bar, and all else is at 0 K. With the Fermi level less than 1.96 eV below the conduction-band bottom its energy is below zero, so it would form until it had pushed the Fermi level back.", "Only the nearest neighbours are listed, so longer bonds may be left out. HSE06 often makes so wide a gap too narrow, by a few tenths of an eV or, in the widest, by over 2 eV, so levels may lie further from one edge or both than is given, and one just inside the true gap may be missed. The edges' error also passes into the formation energies of charged states, and of those with a shallow or localised carrier.", "The remaining notes are on the crystal's structure and ground state.", "Learned potentials relaxed some other structures of this formula and put them higher, and DFT didn't calculate them, so one may still be lower."]}, "run_times": {"this_property": ["Our DFT code, r²SCAN single point (52 atoms, 16 k-points): 17 s on 16 vCPUs (Intel Xeon).", "Our DFT code, HSE06 single point (52 atoms, 8 k-points): 2.5 min on 32 vCPUs (Intel Xeon).", "Our DFT code, r²SCAN single point with band energies (52 atoms, 36 k-points, bands at 4 k-points): 33 s on 16 vCPUs (Intel Xeon).", "Our DFT code, r²SCAN DFPT Γ-point phonons, permittivity and Born charges with their ground state (52 atoms, 16 k-points, further k-points of its own for the field's response): 5.0 min on 16 vCPUs (Intel Xeon).", "pydefect, finite-size charge corrections, 19 runs: 2 to 4 s each on 4 vCPUs (AMD EPYC), summing to 51 s.", "Our DFT code, r²SCAN single point, 5 runs (104 atoms, 1 k-point): from 81 s to 4.5 min (spin-polarised) on 4 vCPUs (Intel Xeon), summing to 11 min.", "Our DFT code, r²SCAN single point with band energies (52 atoms, 36 k-points, bands at 12 k-points): 2.5 min on 4 vCPUs (Intel Xeon).", "Its runs, timed or not, include those on the perfect crystal, and any on an element, but not those behind its hull of competing phases."]}}